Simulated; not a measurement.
{"formula": "KY2OsO6", "space_group": "P2_1/c", "property": "electric field gradients and quadrupole couplings", "method": {"name": "r²SCAN", "program": "dft", "known_error": "These runs use the DFT code's usual PAW data, as the ground state did."}, "notes": ["The gradients are for atoms at rest. Vzz is the tensor's principal value of largest size. A coupling is the size of eQVzz/h, for the isotope's tabulated quadrupole moment Q (Stone, IAEA, INDC(NDS)-0833, 2021). A site's number counts its element's sites in the structure's order.", "Spin–orbit coupling is left out, which can move the gradients at and beside Os. In our tests it moved some heavy elements' by next to nothing, and Bi's in Bi₂Se₃ by over half.", "We haven't compared a gradient at Os with measurement, so the known error doesn't cover it.", "The gradients are those of the magnetic state, whose order, uneven filling of the orbitals or slight distortion can give a site a gradient or an asymmetry that the structure's symmetry forbids. Where it makes a site's atoms differ, the largest is given. An NQR line leaves out the hyperfine field of that order, which would split it.", "The gradient at Os depends on how its open d shell is filled, which spin–orbit coupling, left out here, can change. In our tests on four salts of Fe with nearly degenerate d orbitals, the splittings were mostly 1.6 to 3 times too large.", "The remaining notes are on the crystal's structure and ground state.", "With spin–orbit coupling a gap in r²SCAN is usually too narrow, so it needn't be nearer the real one than the gap without.", "The magnetic orders were compared without spin–orbit coupling, which is strong on Os, and can change which is lowest.", "r²SCAN can choose the wrong magnetic order, or give one to a crystal that really has none."], "caution": "Some of these results are doubtful; see the notes after them.", "structure": {"cell": {"a": 5.529, "b": 5.715, "c": 10.603, "beta": 123.68}, "sites": [["K", "2a", 0, 0, 0], ["Y", "4e", 0.212, 0.0626, 0.7498], ["Os", "2d", 0.5, 0, 0.5], ["O", "4e", 0.1495, 0.184, 0.4101], ["O", "4e", 0.2407, 0.7311, 0.3927], ["O", "4e", 0.494, 0.0926, 0.3149]], "relaxed_in": "r²SCAN", "starting_structure": "a guess, made by putting other elements into a known structure and scaling its cell"}, "values": {"sites": {"K": {"Vzz_1e21_V_per_m2": 6.03, "asymmetry": 0.91, "isotope": "39K", "quadrupole_coupling_size_MHz": 8.8, "highest_NQR_line_MHz": 4.97}, "Y": {"Vzz_1e21_V_per_m2": 11.8, "asymmetry": 0.71}, "Os": {"Vzz_1e21_V_per_m2": -20.8, "asymmetry": 0.5, "Vzz_axis": "towards a neighbouring O", "isotope": "189Os", "quadrupole_coupling_size_MHz": 433, "highest_NQR_line_MHz": 225}, "O1": {"Vzz_1e21_V_per_m2": 3.93, "asymmetry": 0.67, "isotope": "17O", "quadrupole_coupling_size_MHz": 2.43, "highest_NQR_line_MHz": 0.68}, "O2": {"Vzz_1e21_V_per_m2": 5.88, "asymmetry": 0.59, "isotope": "17O", "quadrupole_coupling_size_MHz": 3.64, "highest_NQR_line_MHz": 1.03}, "O3": {"Vzz_1e21_V_per_m2": 6.87, "asymmetry": 0.18, "isotope": "17O", "quadrupole_coupling_size_MHz": 4.25, "highest_NQR_line_MHz": 1.27}}}, "ground_state": {"method": "r²SCAN", "program": "dft", "energy_above_hull_meV_per_atom": 127, "magnetic_order": "antiferromagnetic"}, "notes_on_the_results": {"notes": ["By Löwdin's projections in the DFT code, Os's d orbitals hold 5.69 electrons, and dxy + dx²−y² − (dxz + dyz)/2 − dz² is +0.01, with z along the axis of Vzz. These counts move charge from anions to cations, so they compare only between sites with like neighbours, and to about 0.03 electron. A positive imbalance makes Vzz more positive, but uneven p orbitals, which aren't counted, often outweigh it.", "Where the asymmetry is near 1, Vzz's sign and axis say little.", "The remaining notes are on the crystal's structure and ground state.", "The crystal's relaxation moved far from the starting structure.", "Started from a learned potential's guess instead, DFT relaxes the crystal into another form, with space group Pmn2_1 and 14.28 Å³ per atom, which is 49 meV per atom lower, and which the energy above the hull doesn't count.", "Without a U, the gap in r²SCAN of a compound with moments on an open d shell can be several times too narrow."]}, "run_times": {"this_property": ["r²SCAN single point with electric field gradients (20 atoms, 150 k-points, spin-polarised): 1.8 min on 4 vCPUs (Intel Xeon).", "r²SCAN single point (20 atoms, 150 k-points, spin-polarised): 61 s on 16 vCPUs (Intel Xeon).", "Together these used 24 vCPU-minutes."]}}